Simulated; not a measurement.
{"formula": "HoCrTeO6", "space_group": "P-31c", "property": "Bader charges", "method": {"name": "r²SCAN+U (U = 1 eV on Cr), with Bader's analysis of the density", "program": "our DFT code", "known_error": "In our tests on ten compounds of lanthanides with 4f in the core, our DFT code's charge on the lanthanide was 0.03 to 0.08 e higher than VASP's, and no other element's differed by more."}, "notes": ["A Bader charge is not an oxidation state: in a salt it's usually smaller, and in an alloy it also counts how the atoms share the space.", "Our own script averages the atoms' charges, and gives any maximum of the density on a bond between two like atoms of a non-metal or metalloid to those atoms.", "The values leave out spin–orbit coupling.", "The remaining notes are on the crystal's structure and ground state.", "Ho is calculated as trivalent, with its 4f electrons held in the core, so their moment and levels are left out. Its PAW file is pslibrary's, regenerated with an added f projector that was set by agreement with VASP.", "In our tests on oxides, the gap in r²SCAN with a U missed measured ones by 0.5 eV on average, and was about as often too wide as too narrow.", "The ground state's values with spin–orbit coupling are our DFT code's without it, plus the changes that VASP finds in r²SCAN+U, since our DFT code can't add it with our PAW files that hold 4f electrons in the core.", "r²SCAN+U can choose the wrong magnetic order, or give one to a crystal that really has none."], "caution": "The crystal's structure or ground state is in some doubt; see the notes after the results.", "values": {"mean_charges_e": {"Ho": 2.32, "Cr": 1.89, "Te": 3.44, "O": -1.28}, "mean_basin_volumes_Å3": {"Ho": 13.4, "Cr": 7.7, "Te": 8.4, "O": 13.3}}, "structure": {"cell": {"a": 5.113, "c": 9.656}, "sites": [["Ho", "2b", 0, 0, 0], ["Cr", "2c", "1/3", "2/3", 0.25], ["Te", "2d", "2/3", "1/3", 0.25], ["O", "12i", 0.009, 0.3642, 0.6395]], "relaxed_in": "r²SCAN+U (U = 1 eV on Cr)", "starting_structure": "a calculated one from the Materials Project"}, "ground_state": {"method": "r²SCAN+U", "program": "our DFT code", "energy_above_hull_meV_per_atom": 0, "magnetic_order_without_4f_moments": "antiferromagnetic"}, "notes_on_the_results": {"notes": ["The remaining notes are on the crystal's structure and ground state.", "Learned potentials relaxed some other structures of this formula and put them higher, and DFT didn't calculate them, so one may still be lower."]}, "run_times": {"this_property": ["Our DFT code, r²SCAN+U single point with Bader charges (36 atoms, 128 k-points, spin-polarised): 1.7 min on 16 vCPUs (AMD EPYC)."]}}